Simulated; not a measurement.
{"formula": "Cs2DyCl5", "space_group": "Pnma", "property": "electric field gradients and quadrupole couplings", "method": {"name": "r²SCAN+rVV10", "program": "our DFT code", "known_error": "In our tests on 74 crystals, 83 quadrupole couplings of various elements lay typically 10% from the measured ones, and within 25% four times in five, though small ones can be far off."}, "notes": ["The gradients are for atoms at rest. Vzz is the tensor's principal value of largest size. A coupling is the size of eQVzz/h, for the isotope's tabulated quadrupole moment Q (Stone, IAEA, INDC(NDS)-0833, 2021). A site's number counts its element's sites in the structure's order.", "Any hyperfine field from the 4f moments of Dy is left out.", "The remaining notes are on the crystal's structure and ground state.", "Dy is calculated as trivalent, with its 4f electrons held in the core, so their moment and levels are left out. Its PAW file is pslibrary's, regenerated with an added f projector that was set by agreement with VASP.", "The gap in r²SCAN+rVV10 is usually too narrow, but the 4f levels that are left out, above all Pr's and Tb's, can really lie inside a wide gap, and make the real one narrower still."], "values": {"sites": {"Cs1": {"Vzz_1e21_V_per_m2": -2.31, "asymmetry": 0.28, "isotope": "133Cs", "quadrupole_coupling_size_MHz": 0.192, "highest_NQR_line_MHz": 0.041}, "Cs2": {"Vzz_1e21_V_per_m2": -2.11, "asymmetry": 0.5, "isotope": "133Cs", "quadrupole_coupling_size_MHz": 0.175, "highest_NQR_line_MHz": 0.036}, "Dy": {"Vzz_1e21_V_per_m2": null}, "Cl1": {"Vzz_1e21_V_per_m2": 6.09, "asymmetry": 0.3, "Vzz_axis": "towards a neighbouring Dy", "isotope": "35Cl", "quadrupole_coupling_size_MHz": 12.0, "highest_NQR_line_MHz": 6.1}, "Cl2": {"Vzz_1e21_V_per_m2": 3.12, "asymmetry": 0.4, "Vzz_axis": "towards a neighbouring Dy", "isotope": "35Cl", "quadrupole_coupling_size_MHz": 6.15, "highest_NQR_line_MHz": 3.16}, "Cl3": {"Vzz_1e21_V_per_m2": 1.59, "asymmetry": 0.04, "Vzz_axis": "towards a neighbouring Dy", "isotope": "35Cl", "quadrupole_coupling_size_MHz": 3.15, "highest_NQR_line_MHz": 1.57}, "Cl4": {"Vzz_1e21_V_per_m2": 2.5, "asymmetry": 0.73, "Vzz_axis": "towards a neighbouring Dy", "isotope": "35Cl", "quadrupole_coupling_size_MHz": 4.94, "highest_NQR_line_MHz": 2.68}}}, "structure": {"cell": {"a": 9.359, "b": 7.399, "c": 15.139}, "sites": [["Cs", "4c", 0.029, 0.25, 0.2087], ["Cs", "4c", 0.3299, 0.25, 0.9157], ["Dy", "4c", 0.3162, 0.25, 0.5668], ["Cl", "4a", 0, 0, 0], ["Cl", "4c", 0.205, 0.25, 0.4075], ["Cl", "4c", 0.4837, 0.25, 0.7029], ["Cl", "8d", 0.1577, 0.5093, 0.6204]], "relaxed_in": "r²SCAN+rVV10", "starting_structure": "a measured one from the Crystallography Open Database"}, "ground_state": {"method": "r²SCAN+rVV10", "program": "our DFT code", "energy_above_hull_meV_per_atom": 0, "magnetic_order_without_4f_moments": "none"}, "notes_on_the_results": {"notes": ["In 10²¹ V/m², Vzz comes out as −6.27 (asymmetry 0.63) at Dy. That isn't given as a value, since the 4f electrons are frozen as a round shell, which leaves out their own gradient.", "By Löwdin's projections, Cl1's p orbital along the axis of Vzz holds 1.75 electrons, and the two across it 1.85 each on average; Cl2's p orbital along the axis of Vzz holds 1.78 electrons, and the two across it 1.84 each on average; Cl4's p orbital along the axis of Vzz holds 1.77 electrons, and the two across it 1.83 each on average. These counts move charge from anions to cations, so they compare only between sites with like neighbours, and to about 0.03 electron. In our tests an imbalance of under 0.2 electron followed the gradient poorly."]}, "run_times": {"this_property": ["Our DFT code, r²SCAN+rVV10 single point with electric field gradients (32 atoms, 48 k-points): 44 s on 16 vCPUs (AMD EPYC).", "Our DFT code, r²SCAN+rVV10 single point (32 atoms, 48 k-points): 39 s on 16 vCPUs (AMD EPYC).", "Together these used 22 vCPU-minutes."]}}